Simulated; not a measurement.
{"formula": "Fe6Ga5", "space_group": "C2/m", "property": "lattice thermal conductivity", "of": {"temperature_K": 600}, "method": {"name": "the phonons' Boltzmann equation with three-phonon, four-phonon and isotope scattering but none by electrons or spins, and wave-like tunnelling between branches, on forces from r²SCAN", "program": "The DFT code, phono3py 4.13 and FourPhonon 1.3, with our own scripts for the force constants", "known_error": "In our test on six metals, against the lattice's part in published calculations that have the electrons' scattering, three came within 15% and three were about 2 to 4 times too high, and four carbides and nitrides that we checked for their high values were 4 to 9 times too high."}, "notes": ["The conductivity is a mean over directions, for the perfect lattice as it is at 0 K, whether or not that survives to this temperature.", "The force constants were fitted to the forces in 70 randomly displaced supercells, without the long-range forces of Born charges, which need a gap.", "The forces are those of the ferromagnetic state that was calculated, at 0 K. Heat that the spins carry is left out, and so is their scattering of phonons. That scattering would lower the lattice's part, above all where the spins are disordered.", "In r²SCAN the crystal has no gap, or one of under 0.1 eV. Heat that electrons carry, which is most of a good metal's, is left out, and so is their scattering of phonons. In our test, InAs, InSb and black phosphorus, whose calculated gaps are under 0.1 eV, came within 13% of their measured conductivities. Cu, TiC and θ-TaN came within 15% of the lattice's part in published calculations that have that scattering, but W was 4 times as high. Al was about 2 to 3.5 times as high as published even without it. TiN, HfN, TaC and NbC, which were checked for their high values, were 4 to 9 times as high as published lattice parts.", "The strongest bonds set the cubic forces' share, which says little of a loosely held atom.", "The carriers' medians are weighted by the heat that each mode carries, and that of the free path needn't be the product of the other two. These medians follow whichever modes still carry the heat, so more scattering can raise them.", "Branches are counted from the lowest at each wavevector.", "The phonons' mesh has 250 wavevectors, and a listed mode's share of the heat is that of all its equivalent wavevectors together. The modes nearest Γ also stand for the longer waves that the mesh misses, so their shares, and those of the lowest frequencies, depend on the mesh.", "Tunnelling between branches is in the conductivity, and is left out of the shares of the heat and of the medians.", "The grains' walls are taken to scatter every phonon. The values by axis within one grain have the bulk crystal's tunnelling.", "An element's sites are numbered in the order in which the structure lists them.", "The heat capacity and the diffusivity too are the vibrations' alone.", "The supercells' electrons are smeared by 0.2 eV, which weakens any anomaly that comes from the Fermi surface.", "Wavevectors q are in the reciprocal axes of the conventional cell.", "The remaining notes are on the crystal's structure and ground state.", "r²SCAN puts the magnetic metals Cr, Fe and Co too low in energy beside many of their compounds, so one that has been made can seem unstable, most of all where that element is among its competing phases.", "r²SCAN can give a metal moments that are too large, or that the real one lacks, and can choose the wrong order."], "caution": "Some of these results are doubtful; see the notes after them.", "structure": {"cell": {"a": 10.052, "b": 7.88, "c": 7.648, "beta": 107.08}, "sites": [["Fe", "4e", 0.25, 0.25, 0], ["Fe", "4g", 0, 0.207, 0], ["Fe", "4i", 0.1082, 0, 0.8112], ["Fe", "4i", 0.3678, 0, 0.4944], ["Fe", "8j", 0.2236, 0.2753, 0.3298], ["Ga", "4i", 0.1183, 0, 0.4726], ["Ga", "4i", 0.1878, 0, 0.1613], ["Ga", "4i", 0.3745, 0, 0.9055], ["Ga", "8j", 0.0387, 0.3026, 0.7049]], "relaxed_in": "r²SCAN", "starting_structure": "a calculated one from the Materials Project"}, "values": {"conductivity_W_per_m_K": 1.4, "conductivity_by_axis_W_per_m_K": {"a": 1.6, "b": 1.3, "c": 1.3}, "isotopically_pure_conductivity_W_per_m_K": 1.4, "conductivity_in_100_nm_grains_W_per_m_K": 1.3, "conductivity_by_axis_within_one_100_nm_grain_W_per_m_K": {"a": 1.4, "b": 1.2, "c": 1.2}, "frequency_below_which_heat_is_carried_in_100_nm_grains_cm-1": {"50%": 56, "90%": 179}, "percent_of_heat_by_the_lowest_three_branches_in_100_nm_grains": 65, "lattice_thermal_diffusivity_mm2_per_s": 0.45, "isochoric_heat_capacity_MJ_per_m3_K": 3.09, "heat_carriers": {"median_free_path_nm": 8.9, "median_speed_km_per_s": 2.6, "median_lifetime_ps": 3.0, "percent_of_heat_capacity_that_carries_half_the_heat": 0.42}, "frequency_below_which_heat_is_carried_cm-1": {"50%": 51, "90%": 168}, "percent_of_heat_by_frequency_cm-1": {"0 to 25": 7, "25 to 50": 39, "50 to 75": 24, "75 to 100": 6, "100 to 125": 5, "125 to 150": 6, "150 to 175": 4, "175 to 200": 2, "200 to 225": 3, "over 225": 4}, "percent_of_heat_by_branch": {"1": 21, "2": 24, "3": 24, "4": 1, "5": 1, "6": 1, "7 to 66": 28}, "modes_that_carry_the_most_heat": [{"branch": 3, "at": "q = (1/5, 0, 0)", "equivalent_wavevectors": 2, "frequency_cm-1": 38, "speed_km_per_s": 5.3, "lifetime_ps": 8.3, "percent_of_heat": 4.8}, {"branch": 3, "at": "q = (1/5, 1/5, 0)", "equivalent_wavevectors": 4, "frequency_cm-1": 56, "speed_km_per_s": 4.8, "lifetime_ps": 3.9, "percent_of_heat": 4.0}, {"branch": 3, "at": "q = (0, 1/5, 0)", "equivalent_wavevectors": 2, "frequency_cm-1": 42, "speed_km_per_s": 4.8, "lifetime_ps": 5.9, "percent_of_heat": 3.8}, {"branch": 3, "at": "q = (0, 0, 1/5)", "equivalent_wavevectors": 2, "frequency_cm-1": 47, "speed_km_per_s": 4.8, "lifetime_ps": 5.5, "percent_of_heat": 3.6}, {"branch": 3, "at": "q = (1/5, 0, −1/5)", "equivalent_wavevectors": 2, "frequency_cm-1": 51, "speed_km_per_s": 4.9, "lifetime_ps": 4.4, "percent_of_heat": 2.8}, {"branch": 1, "at": "q = (1/5, 0, 0)", "equivalent_wavevectors": 2, "frequency_cm-1": 19, "speed_km_per_s": 2.7, "lifetime_ps": 17, "percent_of_heat": 2.5}, {"branch": 2, "at": "q = (1/5, 0, 0)", "equivalent_wavevectors": 2, "frequency_cm-1": 20, "speed_km_per_s": 2.8, "lifetime_ps": 15, "percent_of_heat": 2.4}, {"branch": 1, "at": "q = (0, 0, 1/5)", "equivalent_wavevectors": 2, "frequency_cm-1": 26, "speed_km_per_s": 2.8, "lifetime_ps": 10, "percent_of_heat": 2.3}], "heat_capacity_weighted_anharmonic_linewidth_percent_of_frequency": 5.1, "cubic_forces_at_classical_thermal_displacements_percent_of_harmonic": 24, "four_phonon_percent_of_heat_carrying_phonons_scattering": 13, "tunnelling_percent_of_conductivity": 42}, "ground_state": {"method": "r²SCAN", "program": "dft", "energy_above_hull_meV_per_atom": 11, "magnetic_order": "ferromagnetic"}, "notes_on_the_results": {"notes": ["The conductivity would be 10% higher without four-phonon scattering, and unchanged in the relaxation-time approximation.", "Our own correction for the longest sound waves, which phono3py's mesh samples poorly, gives 11% of the conductivity.", "Tunnelling isn't calculated again for the mean values without four-phonon scattering, with one isotope of each element and in grains, but is held at 0.59 W/(m K).", "By the fitted force constants, the lowest optical mode at Γ is 74 cm⁻¹, with 66% of its kinetic energy on Ga (38% on Ga2 and 13% on Ga4) and 34% on Fe (13% on Fe2 and 13% on Fe5); and the lowest mode of the waves that double the cell, at q = (1/2, 1/2, 0), is 56 cm⁻¹, with 66% of its kinetic energy on Ga (37% on Ga3 and 22% on Ga4) and 34% on Fe (24% on Fe5).", "At 600 K its phonons are strongly damped. Heat then also shifts their frequencies, which is left out, and can change the value by a third or more.", "A separate calculation of its harmonic spectrum, by frozen waves, found no imaginary mode at its own wavevectors."]}, "run_times": {"this_property": ["Drawing of randomly displaced supercells: 2 s on 4 vCPUs (AMD EPYC).", "r²SCAN single point, 72 runs (spin-polarised): from 1.9 min (66 atoms, 24 k-points) to 18 min (88 atoms, 3×3×3 k-mesh) on 16 vCPUs, summing to 5.2 h.", "r²SCAN single point, 2 runs (110 atoms, 48 k-points, spin-polarised): 5.5 to 6.2 min each on 32 vCPUs (AMD EPYC).", "phono3py and FourPhonon, phonon Boltzmann transport with three-phonon scattering and randomly sampled four-phonon processes, after a fit of force constants to given forces (22 atoms, 250 three-phonon q-points): 6.0 min on 16 vCPUs (AMD EPYC).", "Together these used 92 vCPU-hours."]}}